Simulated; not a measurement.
{"formula": "ZnScCrO4", "space_group": "Imma", "property": "effective masses", "method": {"name": "r²SCAN+U without spin–orbit coupling or phonons, as the bare bands' conductivity masses, averaged over each edge's carriers at 300 K", "program": "The DFT code and BoltzTraP2 26.3.1"}, "notes": ["A carrier's mass is the harmonic mean over directions.", "The distance to the next band is the least at one k-point, among the states within 0.1 eV of the edge.", "The moments are held in their order, which a real crystal may have lost at 300 K. Another order, even of nearly the same energy, can halve or double a heavy mass.", "These masses can depend strongly on the U, and with the same U two codes differed by a quarter in one of our tests. Real carriers in such a crystal may hop as small polarons, which are left out.", "The remaining notes are on the crystal's structure and ground state.", "In our tests on oxides, the gap in r²SCAN with a U missed measured ones by 0.5 eV on average, and was about as often too wide as too narrow.", "r²SCAN+U can choose the wrong magnetic order, or give one to a crystal that really has none."], "caution": "Some of these results are doubtful; see the notes after them.", "structure": {"cell": {"a": 5.943, "b": 6.125, "c": 8.505}, "sites": [["Zn", "4e", 0, 0.25, 0.6229], ["Sc", "4a", 0, 0, 0], ["Cr", "4c", 0.25, 0.25, 0.25], ["O", "8h", 0, 0.0257, 0.2467], ["O", "8i", 0.2356, 0.25, 0.0149]], "relaxed_in": "r²SCAN+U (U = 1 eV on Cr)", "starting_structure": "a calculated one from the Alexandria database"}, "values": {"electron_mass_mₑ": 1.2, "electron_masses_by_direction_mₑ": {"along a": 0.94, "along b": 1.2, "along c": 2.0}, "electron_density_of_states_mass_mₑ": 2.5, "effective_density_of_conduction_states_at_300_K_per_cm3": 9.8e+19, "distance_to_the_next_conduction_band_of_its_spin_eV": 0.0, "hole_mass_mₑ": 3.3, "hole_masses_by_direction_mₑ": {"along c": 2.0, "along b": 3.9, "along a": 6.8}, "hole_density_of_states_mass_mₑ": 3.6, "effective_density_of_valence_states_at_300_K_per_cm3": 1.7e+20, "distance_to_the_next_valence_band_of_its_spin_eV": 0.0}, "ground_state": {"method": "r²SCAN+U", "program": "dft", "energy_above_hull_meV_per_atom": 35, "magnetic_order": "antiferromagnetic"}, "notes_on_the_results": {"notes": ["The magnetic cell is twice as large as the crystal's primitive cell. That folds the bands, so the next band can be the same one, brought from another wavevector."], "on_the_method": {"known_error": "We have no test on magnets or on bands as narrow as its holes', whose masses depend strongly on the functional and the U, and whose real carriers often hop as small polarons."}}, "run_times": {"this_property": ["r²SCAN+U single point with band energies, 5 runs (28 atoms, 144 k-points, spin-polarised): from 34 s (bands at 45 k-points) to 2.5 min (bands at 320 k-points) on 16 vCPUs (AMD EPYC), summing to 6.6 min.", "BoltzTraP2, band interpolation and Boltzmann transport (28 atoms, 20 bands, 498 irreducible k-points): 8 s on 4 vCPUs (AMD EPYC).", "Together these used 1.8 vCPU-hours."]}}